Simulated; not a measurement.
{"property": "binding of a point defect to a dislocation", "host": "InP", "host_structure": "zinc-blende", "dislocation": "perfect screw dislocation", "burgers_vector": "1/2⟨110⟩, 4.18 Å long", "line": "⟨110⟩", "form": "glide set, reconstructed with a double period, which in r²SCAN lies 0.01 eV/Å above the lowest form found", "defect": "O in place of P", "series": ["Substitutes for P, and its vacancy, at the perfect screw dislocation (glide set) in InP, by defect", "O in place of P at the dislocations of InP, by dislocation"], "definition": "The defect's energy in the perfect crystal less that at its best place found at the core, each over the same cell without it, so that a positive value means attraction. The defect is defined by the atoms added and removed, and may take any shape. The main value has the Fermi level at the middle of each method's own gap, and on each side the charge that HSE06 makes stable there, among those found. The cores' own bands keep their filling.", "cell": "A periodic cell of 576 atoms, 16.7 Å long along the line, has two straight dislocations of opposite sign. Each lies 20 Å from the nearest other, and the cell was strained to cancel its mean stress, except along the line. They were begun undissociated, and the cell is too small for widely split partials. One dislocation takes the defect.", "method": "Plane-wave PAW DFT in our DFT code, at 0 K, with no vibrations or spin–orbit coupling. Every run has a cutoff of 330 eV (the middle of its fade, and below the program's default for many elements) and Gaussian smearing of 0.01 eV. r²SCAN relaxed the structures, at its own lattice. The values in HSE06 and a dielectric-dependent r²SCAN hybrid (10.3% exact exchange, which is 1/ε∞ in r²SCAN) are single points on those. Each supercell's energy follows our DFT code's search for lower electronic states, magnetic ones included. The reference is a perfect supercell of 576 atoms with the same length along the line. Forces are under 0.02 eV/Å, at the k-point (¼, ¼, ¼). Charged cells have Kumagai and Oba's correction, with r²SCAN's static permittivity (a mean of 12.7), and the two cells are aligned by the potential at the atoms farthest from the cores. A charge counts only where our own test finds its carriers bound to the defect, and not spread through the cell or along a core. A carrier that only a hybrid's own relaxation would trap is missed.", "search": "At the core the learned potential PET-MAD made 62 relaxations, from unlike sites and from random leaps. At each charge of the main search another learned potential relaxed 42 starts. DFT relaxed 19 structures: the lowest of those and some sites picked for their strain or bonding, and at other charges its own lowest and some with a bond opened. The perfect crystal was searched likewise, with 8 in DFT.", "known_errors": "This kind of calculation missed its small check against measurements. In Si, r²SCAN binds neutral O 44% and neutral B 90% more strongly than measured, and neutral Au 53% more weakly, though measurements average over sites. A weaker check of sites, mostly against images of nitride alloys, passed with 9 of 10: in eight cases in GaN, AlN and diamond (four from one experiment) r²SCAN puts the solute on the observed side of the core, as its size alone would, and in GaN it picks the dislocation that gathers more Al, but not the one that gathers more Mg. Binding energies in other hosts, and the charge levels, are unchecked. In 15 repeats, a cell with 1.8 times the atoms changed r²SCAN's binding by 0.025 eV (3%) on average, and by up to 0.08 eV (20%) for a charged dopant in GaAs. In 5, a longer line changed it by 0.016 eV (1%) on average. In 29 random cases, two searches from different seeds, one twice as wide and neither with exchanges of atoms, gave main values within 0.05 eV in 25. For a vacancy and an interstitial in SiC they differed by 0.6 and 0.7 eV (19 and 66%). In 6 cases the energy at some charge differed by over 0.1 eV, so the other charges and the levels are less sure. On 67 bindings in 14 semiconductors, r²SCAN in VASP differed by 0.024 eV (2%) on average, and at most by 0.18 eV (43%), for Cu in InP. That leaves out five in which VASP ended in another spin state, and those in which it gave no value. In 58 tests of r²SCAN, PBEsol and RPBE on small cells, these settings gave forces within 0.5% of those at 600 eV with the default cores.", "charge": {"at_the_core": 1, "in_the_perfect_crystal": 1}, "binding_energy_eV": {"r²SCAN": 1.25, "HSE06": 1.4, "dielectric-dependent r²SCAN hybrid": 1.38}, "agreement": "All find attraction. They span 0.15 eV, or 11% of their mean size.", "by_charge": {"+1": {"r²SCAN at the core": "3 In at 2.12–2.17 Å, 0.0 μB", "r²SCAN in the perfect crystal": "4 In at 2.35–2.36 Å, 0.0 μB", "binding_eV": {"r²SCAN": 1.25, "HSE06": 1.4}}, "0": {"r²SCAN at the core": "3 In at 2.13–2.14 Å, 1.0 μB", "r²SCAN in the perfect crystal": "4 In at 2.30–2.31 Å, 1.0 μB", "binding_eV": {"r²SCAN": 1.21}}, "−1": {"r²SCAN at the core": "3 In at 2.13–2.14 Å, 0.0 μB", "r²SCAN in the perfect crystal": "4 In at 2.27 Å, 0.0 μB, and metastable, as freeing carriers to a band gains 0.11 eV"}, "−3": {"r²SCAN at the core": "changes the other dislocation's bonds, probably by passing carriers to it", "r²SCAN in the perfect crystal": "leaves electrons in a band"}}, "charge_levels": {"about": "Transitions between the charges that count, in eV above the perfect crystal's valence edge, so with no shallow, hydrogen-like ones. HSE06 has only the charges that r²SCAN makes stable in or near its gap, at the core or in the crystal. The core's are given only within the window in which the clean core stays neutral, as judged by the clean array's bands and by opening a bond to trap two carriers.", "r²SCAN": {"crystal's_gap": 1.03, "in_the_perfect_crystal": {"+1/0": 0.87}, "window": [0.25, 0.93], "at_the_core": {"+1/−1": 0.63}, "binding_eV_with_the_Fermi_level_at_the_window's_ends": [1.25, 1.78]}, "HSE06": {"crystal's_gap": 1.36, "in_the_perfect_crystal": {"+1/0": 1.14}, "window": [0.55, 1.25], "at_the_core": {"+1/−1": 0.91}, "binding_eV_with_the_Fermi_level_at_the_window's_ends": [1.4, 1.97]}}, "by_place": {"about": "r²SCAN's binding at each unlike place that it relaxed, with the charge +1 there and in the perfect crystal.", "columns": ["x from the core's middle (Å)", "y", "the clean site's volume (% over the crystal's)", "nearest atoms", "binding (eV)"], "rows": [[0.6, -0.4, -3.9, "3 In at 2.12–2.17 Å", 1.25], [0.6, -0.4, -3.9, "3 In at 2.13–2.14 Å", 0.98], [0.5, -0.4, -4.1, "3 In at 2.13–2.14 Å", 0.98], [-1.8, -3.8, 1.6, "3 In at 2.14–2.16 Å", 0.72], [4.1, -0.4, -4.2, "3 In at 2.15–2.18 Å", 0.59], [-1.2, 3.9, 3.9, "3 In at 2.16–2.24 Å", 0.21], [-10.6, -10.3, 0.0, "4 In at 2.35–2.36 Å", 0.02, "between the dislocations"]]}, "structures_in_r²SCAN": {"about": "Of the main states. Atoms are given in Å from the guest, with z along the line, and at the core y normal to {111}. The crystal's nearest neighbours are 2.56 Å apart. A Löwdin charge depends on its basis, and suits only a comparison of the two places.", "clean_core": {"period_ang": 8.35, "in_8.35_ang_of_line": {"rings_of_3_4_5_or_7_atoms": {"5": 4, "7": 8}, "atoms_without_their_four_usual_neighbours": {"In bonded to 1 In and 3 P": 2, "P bonded to 3 In and 1 P": 2}}, "shortest_and_longest_bonds_ang": {"In–P": [2.52, 2.69], "P–P": [2.26, 2.26], "In–In": [2.95, 2.95]}, "least_and_greatest_bond_angle_deg": [90, 128]}, "at_the_core": {"ang_from_the_core's_middle": 0.7, "clean_site's_Voronoi_volume_percent_over_the_crystal's": -3.9, "clean_site's_neighbours": {"In": 3, "P": 1}, "electron's_potential_energy_at_the_clean_site_over_the_far_atoms'_eV": -0.5, "nearest_atoms": "3 In at 2.12–2.17 Å", "ang_off_its_site": 1.12, "host_atoms_that_moved_over_0.3_bonds": 2, "Lowdin_charge_e": -0.77, "moment_added_to_the_cell_muB": 0.0, "charge_correction_eV": 0.06, "atoms": ["O 0.00 0.00 0.00", "In -1.56 1.04 -1.00", "In 1.88 0.99 0.35", "In -0.21 -2.11 -0.44", "P -0.49 0.22 -3.39", "P 0.89 -3.01 1.72", "P 3.22 0.24 -1.73", "P -3.89 0.39 0.09", "P 3.15 0.25 2.44", "P -1.70 3.61 -0.71", "P 1.82 3.55 0.91", "P -2.61 -2.91 -1.21", "P 0.94 -3.12 -2.49", "In 1.89 1.11 -3.70", "In 3.33 -2.29 2.03", "In -0.32 -2.31 3.88", "In -3.95 -2.13 0.76", "In 3.34 -2.29 -2.19"]}, "in_the_perfect_crystal": {"nearest_atoms": "4 In at 2.35–2.36 Å", "ang_off_its_site": 0.0, "host_atoms_that_moved_over_0.3_bonds": 0, "Lowdin_charge_e": -0.72, "moment_added_to_the_cell_muB": 0.0, "charge_correction_eV": 0.06, "atoms": ["O 0.00 0.00 0.00", "In 0.00 -2.35 0.00", "In 2.22 0.78 0.00", "In -1.11 0.78 -1.93", "In -1.11 0.78 1.93", "P 1.18 -3.32 -2.06", "P -1.17 3.34 -2.03", "P 1.18 -3.32 2.06", "P -3.54 -0.01 -2.03", "P 3.53 -0.01 -2.06", "P 3.53 -0.01 2.06", "P -1.17 3.34 2.03", "P -3.54 -0.01 2.03", "P 2.35 3.35 0.00", "P -2.37 -3.33 0.00", "P 0.01 -0.01 -4.10", "P 0.01 -0.01 4.10"]}}, "run_times": ["r²SCAN relaxation of the host alone in the dipole's cell, with a search for lower electronic states, in our DFT code (576 atoms): 54 s on one H200.", "a search of a defect's sites and shapes, with the learned potential PET-MAD, 2 runs (576 atoms): 179 to 382 s each on 16 vCPUs (AMD EPYC).", "r²SCAN relaxation of the defect in the dipole's cell, with a search for lower electronic states, in our DFT code, 19 runs (576 atoms): 50 to 185 s each on one H100.", "relaxations with a learned potential, and not DFT, 8 runs (576 atoms): 4 to 11 s each on one shared H100.", "r²SCAN relaxation of the host after the guest has left, in the dipole's cell, with a search for lower electronic states, in our DFT code, 4 runs (576 atoms): 60 to 68 s each on one H100.", "HSE06 single point of the defect in the dipole's cell, with a search for lower electronic states, in our DFT code, 2 runs (576 atoms): 138 to 140 s each on one H100.", "HSE06 single point of the host alone in the dipole's cell, with a search for lower electronic states, in our DFT code (576 atoms): 109 s on one H200.", "r²SCAN relaxation of carriers that the clean core traps, in the dipole's cell, with a search for lower electronic states, in our DFT code, 3 runs (576 atoms): 59 to 450 s each on one H200.", "r²SCAN relaxation of carriers that the clean core traps, in the dipole's cell, with a search for lower electronic states, in our DFT code (576 atoms): 65 s on one H100.", "HSE06 single point of carriers that the clean core traps, in the dipole's cell, with a search for lower electronic states, in our DFT code, 2 runs (576 atoms): 107 to 114 s each on one H200.", "dielectric-dependent r²SCAN hybrid single point of the defect in the dipole's cell, with a search for lower electronic states, in our DFT code (576 atoms): 172 s on one H100.", "dielectric-dependent r²SCAN hybrid single point of the host alone in the dipole's cell, with a search for lower electronic states, in our DFT code (576 atoms): 151 s on one H100.", "r²SCAN relaxation of the host alone in the perfect supercell, with a search for lower electronic states, in our DFT code (576 atoms): 46 s on one H100.", "r²SCAN relaxation of the defect in the perfect supercell, with a search for lower electronic states, in our DFT code, 8 runs (576 atoms): 48 to 127 s each on one H100.", "HSE06 single point of the defect in the perfect supercell, with a search for lower electronic states, in our DFT code, 3 runs (576 atoms): 133 to 138 s each on one H100.", "HSE06 single point of the host alone in the perfect supercell, with a search for lower electronic states, in our DFT code (576 atoms): 111 s on one H200.", "dielectric-dependent r²SCAN hybrid single point of the defect in the perfect supercell, with a search for lower electronic states, in our DFT code (576 atoms): 166 s on one H100.", "dielectric-dependent r²SCAN hybrid single point of the host alone in the perfect supercell, with a search for lower electronic states, in our DFT code (576 atoms): 148 s on one H200."]}